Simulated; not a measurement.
{"formula": "Ir3Pt", "space_group": "R-3m", "property": "electric field gradients and quadrupole couplings", "method": {"name": "r²SCAN", "program": "dft", "known_error": "In our tests on 74 crystals, 83 quadrupole couplings of various elements lay typically 10% from the measured ones, and within 25% four times in five, though small ones can be far off."}, "notes": ["Spin–orbit coupling is left out, which can move the gradients at and beside Ir and Pt. In our tests it moved some heavy elements' by next to nothing, and Bi's in Bi₂Se₃ by over half."], "caution": "Some of these results are doubtful; see the notes after them.", "values": {"sites": null}, "structure": {"cell": {"a": 2.736, "c": 26.802}, "sites": [["Ir", "3a", 0, 0, 0], ["Ir", "6c", 0, 0, 0.2521], ["Pt", "3b", 0, 0, 0.5]], "relaxed_in": "r²SCAN", "starting_structure": "a calculated one from the Alexandria database"}, "ground_state": {"method": "r²SCAN", "program": "dft", "energy_above_hull_meV_per_atom": 35, "magnetic_order": "none"}, "notes_on_the_results": {"notes": ["The gradients are for atoms at rest. Vzz is the tensor's principal value of largest size, in 10²¹ V/m², and η its asymmetry. C_Q is the size of eQVzz/h, for ¹⁹¹Ir, which has spin 3/2 and Q = +816 mb (Stone, IAEA, INDC(NDS)-0833, 2021). A site's number counts its element's sites in the structure's order. None is given as a value, since a gradient at Ir didn't settle.", "The gradient at Ir1 didn't settle, since its Vzz of about +0.11 changes by 0.07 on a coarser mesh of k-points.", "At Ir2, Vzz = +2.27 along c and η = 0, so ¹⁹¹Ir has C_Q = 44.8 MHz and its NQR line at 22.4 MHz.", "By Löwdin's projections, Ir2's d orbitals hold 7.88 electrons, and dxy + dx²−y² − (dxz + dyz)/2 − dz² is −0.02, with z along the axis of Vzz. These counts move charge from anions to cations, so they compare only between sites with like neighbours, and to about 0.03 electron. A positive imbalance makes Vzz more positive, but uneven p orbitals, which aren't counted, often outweigh it.", "Vzz at other sites: Pt +3.69.", "At another element's site that isn't called unsure, a coarser mesh of k-points may change the gradient by up to a quarter, or by 0.04 × 10²¹ V/m² where it is small.", "The remaining notes are on the crystal's structure and ground state.", "Learned potentials relaxed some other structures of this formula and put them higher, and DFT didn't calculate them, so one may still be lower."]}, "run_times": {"this_property": ["r²SCAN single point with electric field gradients (4 atoms, 21,296 k-points, 800 eV cutoff): 1.7 min on 16 vCPUs (AMD EPYC).", "r²SCAN single point with electric field gradients (4 atoms, 6,912 k-points, 800 eV cutoff): 1.9 min on 4 vCPUs (AMD EPYC).", "r²SCAN single point (4 atoms, 3,456 k-points): 19 s on 4 vCPUs (AMD EPYC).", "Together these used 35 vCPU-minutes."]}}